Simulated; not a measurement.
{"formula": "WMoSe4", "space_group": "P-6m2", "property": "core-level binding energy in X-ray photoemission", "of": {"line": "W 4f7/2"}, "method": {"name": "HSE06 without the valence electrons' spin–orbit coupling, with a core electron taken out of one atom in a supercell of 48 atoms, and the valence electrons relaxed (ΔSCF)", "program": "dft", "known_error": "In our tests without moments, this calculation in HSE06 put 15 measured lines of elements past Ti too low by 0.4 to 2.8 eV, so only differences between one element's crystals should be set against measurements."}, "notes": ["The hole leaves the supercell charged. The DFT code adds 0.12 eV for its periodic images, with the electrons' permittivity of 6.6 to 15.2 that it gives in r²SCAN.", "Counted from the valence band's top, an energy tells as much of that top as of the atom's charge, and a spectrum that is counted from the Fermi level would lie higher.", "The energies are the calculation's own, with no measured line to set their scale. In the supercell, the DFT code's search for a lower state of the electrons was off. Satellites, vibrations and surfaces are left out."], "caution": "The crystal's structure or ground state is in some doubt; see the notes after the results.", "values": {"binding_energy_from_the_valence_band_top_eV": 31.49, "counted_from": "the valence band's top"}, "structure": {"cell": {"a": 3.305, "c": 13.125}, "sites": [["W", "1a", 0, 0, 0], ["Mo", "1d", "1/3", "2/3", 0.5], ["Se", "2h", "1/3", "2/3", 0.1267], ["Se", "2i", "2/3", "1/3", 0.3737]], "relaxed_in": "r²SCAN+rVV10", "starting_structure": "a calculated one from the Open Quantum Materials Database"}, "ground_state": {"method": "r²SCAN+rVV10", "program": "dft", "energy_above_hull_meV_per_atom": 3, "magnetic_order": "none"}, "notes_on_the_results": {"notes": ["The same calculation in plain r²SCAN gives 32.26 eV. Part of that difference is the core's own, and alike in all of the element's crystals.", "The remaining notes are on the crystal's structure and ground state.", "The crystal's relaxation began in space group Amm2 with 6 atoms in the primitive cell, and ended within 0.03 Å of the higher symmetry of space group P-6m2.", "At its size, the gap in r²SCAN+rVV10 is typically 20 to 40% too narrow, by our tests, and can be under half the real one."]}, "run_times": {"this_property": ["HSE06 single point (6 atoms, 64 k-points): 18 s on 16 vCPUs (AMD EPYC).", "r²SCAN DFPT permittivity and Born charges with their ground state (6 atoms, 256 k-points, further k-points of its own for the field's response): 36 s on 16 vCPUs (AMD EPYC).", "pydefect, image-charge correction: 2 s on 4 vCPUs (Intel Xeon).", "HSE06 ΔSCF core-level binding energy from a ground state and a spin-polarised core-hole run (48 atoms, 8 k-points): 44 min on 32 vCPUs (AMD EPYC).", "r²SCAN+rVV10 single point (6 atoms, 64 k-points): 13 s on 4 vCPUs (AMD EPYC).", "r²SCAN single point (6 atoms, 64 k-points): 9 s on 4 vCPUs (AMD EPYC).", "r²SCAN ΔSCF core-level binding energy from a ground state and a spin-polarised core-hole run (48 atoms, 8 k-points): 2.3 min on 16 vCPUs (AMD EPYC).", "Together these used 24 vCPU-hours."]}}